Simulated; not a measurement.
{"formula": "PbCrO4", "space_group": "P2_1/c", "property": "a calculation that gave no result", "of": "the paramagnet's gap, local moments and mass enhancement, from its d electrons' repulsion", "method": {"name": "DFT+DMFT, starting from the crystal as relaxed in r²SCAN", "program": "Quantum ESPRESSO 7.5", "settings": {"double_counting": "following", "kelvin": 600, "anion_u": true}, "in_general": "Dynamical mean-field theory solves open d shells' density–density repulsion by quantum Monte Carlo, without magnetic order, spin–orbit coupling or correlations between atoms. It starts from DFT, with a fixed U lowering anions' p levels. U is from linear response (±0.5 eV), and J 70% of the atom's. Gaps are mostly within 1 eV of measurement (Fe₂O₃'s is nearly doubled), γ within about threefold. Some Mott insulators stay metallic. Its bands are r²SCAN's, or PBEsol's if that loop fails, lets a d count run away or loses a high spin. In our tests its gaps on r²SCAN's and PBEsol's bands differed by up to about 0.8 eV, either way. On r²SCAN's its γ was lower in 9 of 10 metals, typically by 15%, and so further below measurement in 8. On r²SCAN's bands over a third of the high-spin oxides of Mn, Fe and Co didn't settle, and so got no values. On PBEsol's, the fluoride MnF₂'s gap is 2 to 4 eV too narrow. Quantum ESPRESSO gives the bands and U. TRIQS gives the orbitals and lattice sums, and w2dynamics the Monte Carlo, which TRIQS repeats. Our own scripts run the loop, fit the self-energy, and derive gaps, masses and γ."}, "notes": ["Its times may leave out other runs that it had begun."], "structure": {"cell": {"a": 6.805, "b": 7.437, "c": 8.741, "beta": 127.18}, "sites": [["Pb", "4e", 0.1803, 0.1406, 0.2825], ["Cr", "4e", 0.3206, 0.6649, 0.2013], ["O", "4e", 0.1437, 0.6556, 0.6267], ["O", "4e", 0.1936, 0.509, 0.2486], ["O", "4e", 0.3472, 0.5995, 0.0333], ["O", "4e", 0.3983, 0.2113, 0.1125]], "relaxed_in": "r²SCAN", "starting_structure": "a measured one from the Crystallography Open Database"}, "notes_on_the_results": {"notes": ["In PBEsol without spin, the d shell of Cr has under 0.25 states in the nearest 1.5 eV of the filled bands or of the empty ones. That is this method's cut-off, so it finds no open shell to correlate."]}, "run_times": {"this_calculation": ["Quantum ESPRESSO, PBEsol ground state with its orbital projections (24 atoms): 40 s on 16 vCPUs (AMD EPYC)."]}}